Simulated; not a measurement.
{"formula": "Y3Mg3PdCuAg", "space_group": "P-6", "property": "Bader charges", "method": {"name": "r²SCAN, with Bader's analysis of the density", "program": "our DFT code", "known_error": "In our tests on over 100 crystals, our DFT code's and VASP's mean charges of an element differed by 0.01 e in the median, and by about 0.3 e at most, in perchlorates, where our DFT code's match a calculation with all the electrons."}, "notes": ["A Bader charge is not an oxidation state: in a salt it's usually smaller, and in an alloy it also counts how the atoms share the space.", "Our own script averages the atoms' charges, and gives any maximum of the density on a bond between two like atoms of a non-metal or metalloid to those atoms.", "Electrons between the atoms, as in an electride, count as an atom's unless the density has a maximum there."], "values": {"mean_charges_e": {"Y": 1.54, "Mg": 1.24, "Pd": -2.91, "Cu": -3.07, "Ag": -2.38}, "mean_basin_volumes_Å3": {"Y": 18.0, "Mg": 9.2, "Pd": 39.0, "Cu": 40.1, "Ag": 38.7}}, "structure": {"cell": {"a": 7.56, "c": 4.03}, "sites": [["Y", "3j", 0.3193, 0.07, 0], ["Mg", "3k", 0.0939, 0.6658, 0.5], ["Pd", "1b", 0, 0, 0.5], ["Cu", "1c", "1/3", "2/3", 0], ["Ag", "1f", "2/3", "1/3", 0.5]], "relaxed_in": "r²SCAN", "starting_structure": "a calculated one from the Open Quantum Materials Database"}, "ground_state": {"method": "r²SCAN", "program": "our DFT code", "energy_above_hull_meV_per_atom": 0, "magnetic_order": "none"}, "run_times": {"this_property": ["Our DFT code, r²SCAN single point with Bader charges (9 atoms, 588 k-points): 39 s on 4 vCPUs (AMD EPYC)."]}}